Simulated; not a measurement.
{"formula": "SnS2", "space_group": "P6_3mc", "property": "point defect", "of": {"defect": "O on S's site", "site": ["S", "2b", "1/3", "2/3", 0.3774]}, "method": {"name": "HSE06 supercell at one k-point, with the atoms held where r²SCAN+rVV10 left them after a search in PBEsol, and corrected for its size", "program": "VASP 6.6.1, with our DFT code for the band gap and the permittivities, and pydefect 0.10.1 for the correction", "known_error": "This sort of defect wasn't checked systematically, but donors' levels deeper than 0.1 eV were 0.3 eV from measured ones on average, and anion vacancies' 0.5 eV; it binds localised holes less deeply than our study in r²SCAN, by up to 2 eV in the widest gaps."}, "notes": ["Charges from +2 to −2 were calculated, in a supercell of 54 atoms whose images lie 11.0 Å apart. There, at one mean-value k-point, away from Γ, VASP relaxed 16 defect structures with PBEsol, and then, with r²SCAN+rVV10, the best at each charge that the defect held. A relaxation stops, often at its first step in the second functional, once it is predicted to gain under 4 meV more in the first or 8 meV in the second, and that gain is counted. One that runs out of steps may have up to 50 meV left. The size correction (after Kumagai and Oba) uses a static permittivity of 5.5 to 16.8 by axis. Of two sites it is on the one that is lowest at a charge of 0, by 0.01 eV in PBEsol. Its other charges were started only there, and on another site its levels may differ.", "VASP then ran HSE06 on three of the defect's structures and on the perfect cell, with the atoms held. Those are the states that were stable in r²SCAN or might become so, and the hybrid hasn't tested any other charge. The valence-band top is the perfect cell's highest level, moved by r²SCAN's step from its k-point to the true top, and the gap of 2.2 eV is HSE06's by our DFT code. These values leave out spin–orbit coupling, which hardly changes the ground state's gap.", "The remaining notes are on the crystal's structure and ground state.", "The gap in r²SCAN+rVV10 is typically 20 to 30% too narrow, by our tests."], "caution": "Some of these results are doubtful; see the notes after them.", "values": {"host_band_gap_eV": 2.15, "stable_charges": [2, 0], "transition_levels": [{"charges": "+2/0", "above_valence_band_eV": 0.15, "below_conduction_band_eV": 2.01}]}, "structure": {"cell": {"a": 3.661, "c": 11.943}, "sites": [["Sn", "2b", "1/3", "2/3", 0], ["S", "2a", 0, 0, 0.1227], ["S", "2b", "1/3", "2/3", 0.3774]], "relaxed_in": "r²SCAN+rVV10", "starting_structure": "a calculated one from the Materials Project"}, "ground_state": {"method": "r²SCAN+rVV10", "program": "our DFT code", "energy_above_hull_meV_per_atom": 0, "magnetic_order": "none"}, "notes_on_the_results": {"notes": ["As the Fermi level rises through the gap, the defect's charge goes from +2 to 0. (+2/0) lies 0.15 eV above the valence-band top and 2.01 eV below the conduction-band bottom. It takes more than one electron at once (negative U), and there the charge +1 lies 0.12 eV higher. No negative state was found to be stable in the gap.", "Counting from the valence-band top, the study from r²SCAN+rVV10's energies, in the same gap, has (+1/0) at 0.11 eV. That study's energy at a charge of +1 isn't plain r²SCAN's, whose self-interaction tends to spread a carrier. The trapped hole's energy is taken from its orbital, as calculated in the same structure without that carrier.", "At a charge of 0, it has 3 Sn at 2.17 Å, where S had 3 Sn at 2.57 Å, and lies 0.7 Å off the site. At a charge of +2, it has 1 S at 1.72 Å and 2 Sn at 2.16 Å, where S had 3 Sn at 2.57 Å (of which 1 Sn is now 3.64 Å away), and lies 2.5 Å off the site.", "That near the valence-band top, and at so high a charge, (+2/0) may not lie in the gap at all, given the error of the correction for the cell's size.", "At a charge of +2 it has moved so far that it is really an interstitial beside a vacancy. An electron that might trap itself beside it wasn't sought. Only the nearest neighbours are listed, so longer bonds may be left out."]}, "run_times": {"this_property": ["Our DFT code, r²SCAN single point, 2 runs (6 atoms): 9 s (98 k-points) and 13 s (400 k-points) on 4 vCPUs (Intel Xeon).", "Our DFT code, r²SCAN single point with band energies, 4 runs (6 atoms): from 7 s (192 k-points, bands at 4 k-points) to 19 s (98 k-points, bands at 64 k-points) on 4 vCPUs, summing to 45 s.", "Our DFT code, HSE06 single point with band energies (6 atoms, 98 k-points, bands at 4 k-points): 38 s on 16 vCPUs (AMD EPYC).", "Our DFT code, r²SCAN DFPT Γ-point phonons, permittivity and Born charges with their ground state (6 atoms, 192 k-points, further k-points of its own for the field's response): 18 s on 16 vCPUs (AMD EPYC).", "pydefect, finite-size charge corrections, 24 runs: 2 to 5 s each on 4 vCPUs (AMD EPYC), summing to 78 s.", "Its runs, timed or not, include those on the perfect crystal, and the semilocal search for the defect's structures."]}}